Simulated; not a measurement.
{"formula": "Rb3TbEr2S6", "space_group": "C2/m", "property": "band gap", "method": {"name": "HSE06, without phonons or spin–orbit coupling", "program": "our DFT code", "known_error": "In our tests on six semiconductors with 4f electrons in the core, HSE06's gap was narrower than the measured one, mostly an edge of absorption, by 0.35 eV on average and by up to 0.6."}, "notes": ["HSE06's band edges were sought on its k-mesh, at points where the ground state's bands lie at or near their edges, and where its own levels pointed to a narrower gap. So a place that symmetry doesn't fix is usually taken from those bands, and is only rough.", "Real 4f levels can lie within the gap, and absorb light below it.", "Coordinates of k are in the reciprocal axes of the conventional cell.", "The remaining notes are on the crystal's structure and ground state.", "Tb and Er are calculated as trivalent, with their 4f electrons held in the core, so those moments and levels are left out. Their PAW files are pslibrary's, regenerated with an added f projector that was set by agreement with VASP."], "structure": {"cell": {"a": 6.959, "b": 12.052, "c": 7.953, "beta": 106.96}, "sites": [["Rb", "2a", 0, 0, 0], ["Rb", "4g", 0, 0.3341, 0], ["Tb", "2d", 0, 0.5, 0.5], ["Er", "4h", 0, 0.1667, 0.5], ["S", "4i", 0.2274, 0, 0.6927], ["S", "8j", 0.2328, 0.3316, 0.693]], "relaxed_in": "r²SCAN+rVV10", "starting_structure": "a calculated one from the Alexandria database"}, "values": {"band_gap_eV": 3.21, "gap_type": "indirect", "valence_top_at": "Γ", "conduction_bottom_at": "zone-boundary point k = (0, 1, 0)", "least_direct_gap_eV": 3.63, "least_direct_gap_at": "near k = (0.5, 0.39, −0.5)"}, "ground_state": {"method": "r²SCAN+rVV10", "program": "our DFT code", "energy_above_hull_meV_per_atom": 1, "band_gap_eV": 2.61, "magnetic_order_without_4f_moments": "none"}, "run_times": {"this_property": ["Our DFT code, HSE06 single point with band energies (12 atoms, 30 k-points, bands at 5 k-points): 3.9 min on 16 vCPUs (Intel Xeon)."]}}